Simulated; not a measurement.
{"formula": "Cs10Te4Se", "space_group": "I4/m", "property": "spin–orbit splittings at the band edges", "method": {"name": "r²SCAN with spin–orbit coupling", "program": "dft", "known_error": "In our tests on 11 semiconductors with no atom heavier than tellurium, r²SCAN's split-off energies were typically 5% under the measured ones (in Carrier and Wei, arXiv:cond-mat/0403409), while its gaps are usually too narrow, and its spin splittings have had only one test against measurement (Sakano et al., arXiv:1205.3005)."}, "notes": ["The bands, and so the gap, were made self-consistent with spin–orbit coupling, with no atom moved.", "The crystal has an inversion, which with time reversal keeps every level twofold, so no band's spins are split.", "Coordinates of k are in the reciprocal axes of the conventional cell.", "The remaining notes are on the crystal's structure and ground state.", "The gap in r²SCAN+rVV10 is typically 20 to 30% too narrow, by our tests.", "With spin–orbit coupling a gap in r²SCAN+rVV10 is usually too narrow, so it needn't be nearer the real one than the gap without."], "structure": {"cell": {"a": 13.838, "c": 8.764}, "sites": [["Cs", "4d", 0, 0.5, 0.25], ["Cs", "16i", 0.0967, 0.1938, 0.241], ["Te", "8h", 0.2025, 0.3992, 0], ["Se", "2a", 0, 0, 0]], "relaxed_in": "r²SCAN+rVV10", "starting_structure": "a calculated one from the Alexandria database"}, "values": {"r²SCAN_gap_without_the_coupling_eV": 2.24, "r²SCAN_gap_with_the_coupling_eV": 2.1, "valence_top_at": "zone-boundary point k = (1, 0, 0)", "conduction_bottom_at": "Γ", "valence_spin_splitting_meV": 0, "valence_spin_splitting_coefficient_α_eV_Å": 0, "conduction_spin_splitting_meV": 0, "conduction_spin_splitting_coefficient_α_eV_Å": 0}, "ground_state": {"method": "r²SCAN+rVV10", "program": "dft", "energy_above_hull_meV_per_atom": 22, "magnetic_order": "none"}, "notes_on_the_results": {"notes": ["Without the coupling, neither edge is a threefold level that lies clear of the other bands, so no split-off energy is given."]}, "run_times": {"this_property": ["r²SCAN single point, 2 runs (15 atoms): 18 s (3×3×3 k-mesh) and 23 s (45 k-points) on 4 vCPUs (Intel Xeon).", "r²SCAN single point with band energies, 2 runs (15 atoms, 3×3×3 k-mesh): 15 s (bands at 21 k-points) and 29 s (bands at 39 k-points) on 16 vCPUs (Intel Xeon).", "r²SCAN+SOC single point with band energies (15 atoms, 3×3×3 k-mesh, with a search for the band edges over many further k-points): 43 s on 16 vCPUs (Intel Xeon).", "Together these used 26 vCPU-minutes."]}}